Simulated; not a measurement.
{"formula": "Rb2Li5B7O14", "space_group": "Ama2", "property": "band gap", "method": {"name": "HSE06, without phonons or spin–orbit coupling, but for the values that name the coupling", "program": "dft"}, "notes": ["Coordinates of k are in the reciprocal axes of the conventional cell."], "structure": {"cell": {"a": 20.637, "b": 13.455, "c": 4.399}, "sites": [["Rb", "8c", 0.1551, 0.1939, 0], ["Li", "4b", 0.25, 0.3364, 0.5039], ["Li", "8c", 0.0113, 0.084, 0.9859], ["Li", "8c", 0.0629, 0.4842, 0.9825], ["B", "4b", 0.25, 0.098, 0.4981], ["B", "8c", 0.0066, 0.1996, 0.5084], ["B", "8c", 0.1262, 0.4308, 0.5104], ["B", "8c", 0.1895, 0.4363, 0.0066], ["O", "4b", 0.25, 0.1974, 0.4957], ["O", "4b", 0.25, 0.3914, 0.9079], ["O", "8c", 0.0078, 0.2181, 0.8258], ["O", "8c", 0.0186, 0.1091, 0.4115], ["O", "8c", 0.072, 0.4784, 0.4198], ["O", "8c", 0.1334, 0.4049, 0.8172], ["O", "8c", 0.1758, 0.4013, 0.321], ["O", "8c", 0.1919, 0.0457, 0.4987]], "relaxed_in": "r²SCAN", "starting_structure": "a measured one from the Crystallography Open Database"}, "values": {"band_gap_eV": 6.14, "gap_type": "indirect", "valence_top_at": "zone-boundary point k = (0, 0.5, 0.5)", "conduction_bottom_at": "Γ", "least_direct_gap_eV": 6.4, "least_direct_gap_at": "Γ", "band_gap_with_spin_orbit_eV": 6.14}, "ground_state": {"method": "r²SCAN", "program": "dft", "energy_above_hull_meV_per_atom": 0, "band_gap_eV": 4.99, "magnetic_order": "none"}, "notes_on_the_results": {"notes": ["Spin–orbit coupling doesn't change the gap in r²SCAN on this structure, and so is taken not to change HSE06's."], "on_the_method": {"known_error": "In our tests on 19 crystals other than halides to which it gave over 6 eV, HSE06 missed the measured gap, mostly an edge of absorption, by 0.65 eV on average, and was usually too narrow."}}, "run_times": {"this_property": ["HSE06 single point with band energies (56 atoms, 12 k-points, bands at 3 k-points): 48 s on 16 vCPUs (AMD EPYC).", "r²SCAN+SOC single point with band energies (56 atoms, 24 k-points, with a search for the band edges over many further k-points): 3.8 min on 16 vCPUs (AMD EPYC).", "Together these used 73 vCPU-minutes.", "Of these, the runs added for a study of the band edges with spin–orbit coupling (methods run: r²SCAN+SOC) used 60 vCPU-minutes.", "A calculation may also rest on runs that weren't added for it."]}}